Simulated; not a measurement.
{"formula": "Li2Te2O5", "space_group": "Pccn", "property": "orbital make-up of the electronic states", "method": {"name": "r²SCAN, with Löwdin's projections of the states", "program": "our DFT code", "known_error": "In our tests on 61 crystals, our DFT code and VASP agreed within 0.05 eV on a centre and 1 point on a share nine times in ten, but another choice of orbitals often changes a share by 10 to 60% of itself, and typically moves a centre by 0.1 eV, or by 0.3 for an early metal's d and 0.7 for a metal's p."}, "notes": ["Our DFT code projects the states on free atoms' orbitals, made orthogonal by Löwdin's method, and our own script averages over energy, so counts and shares are approximate.", "A shell's centre is the mean energy of the middle 80% of its filled states, over all its element's atoms, and its marks are the means around their 10% and 90% points. Its count includes its share of the bonds, so a formally empty shell has one too.", "What a shell has below the lowest energy that is counted, as in the 2s bands of N, O and F, is left out, so its count can be short.", "Energies are from the valence-band top, and states are counted down to −12 eV, or −17 for Te 5s. A shell may have gaps between its marks, so its centre is a mean and needn't be a level. Weight in a distant band can pull a mark far out, and the centre too.", "The shares of the highest filled and the lowest empty state are means over any states that are degenerate with them. Those within 0.3 eV can differ, since a flatter band nearby can outweigh that state.", "The rest of the states lies in shells that aren't named, such as most elements' outer s, or in no orbital, as between the atoms. Most metals' empty p shells aren't projected on, so their neighbours' counts and shares take in part of that weight.", "These states are calculated without spin–orbit coupling, which would split Te 5p.", "The remaining notes are on the crystal's structure and ground state.", "The gap in r²SCAN is typically 20 to 30% too narrow, by our tests."], "structure": {"cell": {"a": 8.33, "b": 24.13, "c": 5.164}, "sites": [["Li", "8e", 0.1531, 0.0814, 0.1385], ["Li", "8e", 0.1615, 0.1682, 0.8231], ["Te", "8e", 0.0596, 0.6945, 0.1688], ["Te", "8e", 0.069, 0.5563, 0.8569], ["O", "8e", 0.006, 0.5341, 0.1946], ["O", "8e", 0.0321, 0.2217, 0.6369], ["O", "8e", 0.1204, 0.1607, 0.1929], ["O", "8e", 0.1269, 0.0824, 0.7637], ["O", "8e", 0.1436, 0.6284, 0.9932]], "relaxed_in": "r²SCAN", "starting_structure": "a measured one from the Crystallography Open Database"}, "values": {"filled_shells": {"Te 5s": {"electrons_per_atom": 1.3, "centre_eV": -8.21, "lower_mark_eV": -10.8, "upper_mark_eV": -1.0}, "Te 5p": {"electrons_per_atom": 2.0, "centre_eV": -4.19, "lower_mark_eV": -6.4, "upper_mark_eV": -1.1}, "O 2p": {"electrons_per_atom": 5.1, "centre_eV": -2.57, "lower_mark_eV": -5.8, "upper_mark_eV": -0.9}}, "shares_within_0.3_eV_of_the_valence_band_top_percent": {"O 2p": 68, "Te 5p": 16, "Te 5s": 13, "the rest": 3}, "shares_within_0.3_eV_of_the_conduction_band_bottom_percent": {"Te 5p": 56, "O 2p": 24, "Te 5s": 2, "the rest": 19}, "shares_of_the_highest_filled_state_percent": {"O 2p": 68, "Te 5p": 14, "Te 5s": 14, "the rest": 4}, "shares_of_the_lowest_empty_state_percent": {"Te 5p": 57, "O 2p": 23, "Te 5s": 1, "the rest": 20}}, "ground_state": {"method": "r²SCAN", "program": "our DFT code", "energy_above_hull_meV_per_atom": 0, "magnetic_order": "none"}, "run_times": {"this_property": ["Our DFT code, r²SCAN single point with density of states (72 atoms, 45 k-points, 231-point k-mesh for the density of states): 5.9 min on 16 vCPUs (Intel Xeon)."]}}